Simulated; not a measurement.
{"formula": "Cs3AsO3", "space_group": "P2_13", "property": "relaxed structure and formation energy", "method": {"name": "r²SCAN+rVV10", "program": "dft"}, "notes": ["A learned potential took the relaxation's first steps, and DFT finished it. No distortion of lower symmetry was looked for, except any that an order of spins or orbitals brings, so the crystal may be unstable against one.", "The hull is built from a list of measured and predicted phases of these elements, in the same method. Most of those were relaxed by a learned potential and then loosely by DFT, which in a few left the potential's cell as it was.", "A label such as Cs1 counts that element's sites, in the structure's order.", "The formation energy is relative to bcc Cs, grey As and O₂ molecules.", "Our list of phases has no other structure of this formula, so none was compared.", "The gap in r²SCAN+rVV10 is typically 20 to 30% too narrow, by our tests."], "values": {"formation_energy_eV_per_atom": -1.747, "energy_above_hull_meV_per_atom": 0, "cohesive_energy_eV_per_atom": 3.74, "band_gap_eV": 3.63, "gap_is_direct": false, "least_direct_gap_eV": 3.77, "density_g_per_cm3": 4.9, "volume_Å3_per_atom": 25.24, "magnetic_order": "none", "dimensions_of_bonding": 3, "is_polar": false, "nearest_neighbours_Å": {"As–O": 1.76, "Cs–O": 2.86}, "neighbours": {"Cs1": "3 O at 2.86 Å [CsO₃, with angles of 88°]", "Cs2": "6 O (3 at 3.01 and 3 at 3.16 Å)", "Cs3": "6 O (3 at 3.04 and 3 at 3.11 Å), 4 As (3 at 3.74 and 1 at 4.25 Å) and 7 Cs (1 at 3.79, 3 at 3.91 and 3 at 4.10 Å)", "As": "3 O at 1.76 Å and 11 Cs at 3.52 to 4.32 Å", "O": "1 As at 1.76 Å and 5 Cs at 2.86 to 3.16 Å"}, "lowest_mixture_of_other_formulas": [{"formula": "Cs3AsO4", "space_group": "Pnma", "share_of_atoms": 0.857, "formation_energy_eV_per_atom": -1.923, "structure_is_from": "the Materials Project"}, {"formula": "Cs3As", "space_group": "P6_3cm", "share_of_atoms": 0.143, "formation_energy_eV_per_atom": -0.464, "structure_is_from": "the Materials Project"}], "energy_above_that_mixture_meV_per_atom": -33}, "structure": {"cell": {"a": 8.908}, "sites": [["Cs", "4a", 0.018, 0.018, 0.018], ["Cs", "4a", 0.2692, 0.2692, 0.2692], ["Cs", "4a", 0.7725, 0.7725, 0.7725], ["As", "4a", 0.4972, 0.4972, 0.4972], ["O", "12b", 0.0056, 0.1976, 0.468]], "relaxed_in": "r²SCAN+rVV10", "before_relaxation": {"source": "a guess, made by putting other elements into another crystal's structure, and relaxing or resizing it with learned potentials", "space_group": "P2_13", "cell": {"a": 9.035}, "sites": [["Cs", "4a", 0.0141, 0.0141, 0.0141], ["Cs", "4a", 0.2672, 0.2672, 0.2672], ["Cs", "4a", 0.7722, 0.7722, 0.7722], ["As", "4a", 0.4935, 0.4935, 0.4935], ["O", "12b", 0.0029, 0.1986, 0.472]]}}, "notes_on_the_results": {"notes": ["The relaxed crystal is itself among the listed phases, one built by analogy with a form of Cs₃SbO₃.", "No moments survive from a start with parallel spins.", "The band gap is indirect, from R to a point near k = (0.45, 0, 0). The least direct gap lies at a point near k = (0.45, 0, 0). Here k is in the reciprocal axes of the conventional cell."], "on_the_method": {"known_error": "On compounds with a large volume per atom in our tests, it missed measured formation enthalpies by 0.06 eV per atom and volumes by 1.7% on average. Its competing phases and elements may have used any of our builds. Put on one zero, their energies agreed within 0.13 meV per atom in nine of ten, but about one magnetic run in fifty ended in another state."}}, "run_times": {"relaxation_and_ground_state": ["The learned potential PET-MAD, first guess at the structure, which DFT may not use (28 atoms): 11 s on 4 vCPUs (Intel Xeon).", "r²SCAN+rVV10 single point, 2 runs (28 atoms): 14 s (54 k-points) and 18 s (3×3×3 k-mesh, spin-polarised) on 16 vCPUs (Intel Xeon).", "r²SCAN+rVV10 relaxation (28 atoms, 3×3×3 k-mesh, 5 steps): 18 s on 16 vCPUs (Intel Xeon).", "r²SCAN+rVV10 single point with band energies, 3 runs (28 atoms, 3×3×3 k-mesh): from 11 s (bands at 23 k-points) to 63 s (bands at 59 k-points) on 16 vCPUs, summing to 1.9 min.", "Together these used 44 vCPU-minutes."]}}